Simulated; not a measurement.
{"formula": "MnB2", "space_group": "P6_3/mmc", "property": "magnetic ordering temperature, exchange couplings and magnons", "method": {"name": "r²SCAN linear response, with a classical Monte Carlo", "program": "The DFT code and UppASD 6.0.2"}, "notes": ["The spins are turned slightly, with all the electrons free to relax, and the energy is mapped on E = −Σ J e·e over pairs of unit vectors, so a positive J favours parallel spins.", "The model leaves out anisotropy, which can hold a collinear order against a small gain.", "The Curie–Weiss temperature is much rougher than an ordering temperature, and can have the wrong sign where couplings compete.", "A coupling's neighbours are the number of such pairs that an atom of its first site has, on average."], "caution": "Some of these results are doubtful; see the notes after them.", "structure": {"cell": {"a": 2.771, "c": 6.917}, "sites": [["Mn", "2c", "1/3", "2/3", 0.25], ["B", "4f", "1/3", "2/3", 0.5518]], "relaxed_in": "r²SCAN", "starting_structure": "a calculated one from the Alexandria database"}, "values": {"neel_temperature_K": null, "mean_field_temperature_K": null, "curie_weiss_temperature_K": -262, "model_keeps_the_order": false, "magnon_bandwidth_meV": null, "mean_spins_with_what_they_induce_μB": {"Mn": 0.47}, "chief_couplings": [{"pair": "Mn–Mn", "distance_Å": 2.77, "neighbours": 6, "spins": "67% opposed", "J_meV": -9.6}, {"pair": "Mn–Mn", "distance_Å": 3.81, "neighbours": 2, "spins": "parallel", "J_meV": 1.7}, {"pair": "Mn–Mn", "distance_Å": 3.81, "neighbours": 4, "spins": "opposed", "J_meV": 1.1}, {"pair": "Mn–Mn", "distance_Å": 4.71, "neighbours": 4, "spins": "parallel", "J_meV": 0.7}, {"pair": "Mn–Mn", "distance_Å": 4.71, "neighbours": 2, "spins": "parallel", "J_meV": 0.3}, {"pair": "Mn–Mn", "distance_Å": 4.8, "neighbours": 2, "spins": "parallel", "J_meV": -4.4}, {"pair": "Mn–Mn", "distance_Å": 4.8, "neighbours": 4, "spins": "opposed", "J_meV": -2.1}, {"pair": "Mn–Mn", "distance_Å": 5.47, "neighbours": 4, "spins": "parallel", "J_meV": -0.5}, {"pair": "Mn–Mn", "distance_Å": 5.47, "neighbours": 4, "spins": "opposed", "J_meV": 0.5}, {"pair": "Mn–Mn", "distance_Å": 5.47, "neighbours": 4, "spins": "opposed", "J_meV": 0.1}, {"pair": "Mn–Mn", "distance_Å": 6.73, "neighbours": 12, "spins": "67% opposed", "J_meV": {"from": -0.7, "to": -0.3}}, {"pair": "Mn–Mn", "distance_Å": 8.31, "neighbours": 2, "spins": "parallel", "J_meV": 2.2}, {"pair": "Mn–Mn", "distance_Å": 8.31, "neighbours": 4, "spins": "opposed", "J_meV": 0.6}]}, "measured": ["Measured on MnB2 (P6/mmm): Curie-Weiss temperature 148 K."], "ground_state": {"method": "r²SCAN", "program": "dft", "energy_above_hull_meV_per_atom": 107, "magnetic_order": "antiferromagnetic"}, "notes_on_the_results": {"notes": ["The state that began with all its spins parallel has lost its moments, and lies 11 meV per spin above this order in r²SCAN, which is far less than parallel spins do in the model. So its spins don't follow the model, and none of these values can be relied on.", "In this calculation it is a metal.", "All of one atom's couplings add up to: Mn +26.2 meV. In such a sum each counts as positive where it favours this order. The model fades them out between 12 and 24 Å, and each sum is of the faded ones, though the chief couplings are given whole. Couplings that aren't listed change these sums markedly. Pairs that the crystal's symmetry relates have different couplings in this order, which no Heisenberg model on a rigid lattice would give. One cause may be that the order strains the cell, so that the pairs' lengths differ from those listed by up to 0.03 Å. The couplings are therefore averaged, and then add up to: Mn +20.0 meV. In the model, parallel spins lie 44 meV per spin above this order, with the structure held.", "Cooled in UppASD, the model ends in a spiral or canted state, 6.1 meV per spin below this order. That gain is 38.0% of the cooled state's energy. In that state the Mn–Mn pairs at 2.77 Å that are opposed in this order have a mean cosine of −0.87, and the Mn–Mn pairs at 8.31 Å that are opposed in this order have a mean cosine of 0.00. That is for the averaged couplings. With those that were calculated, a small turn lowers this order's energy markedly, so a canted state or another order may lie lower.", "In a classical Monte Carlo (UppASD) the cooled state orders at 68 K, against 125 K in mean field. Since that state isn't the collinear order that was calculated, neither of its temperatures is given as a value. Couplings from small turns may not hold so far from the calculated order, so they suggest only that turning some spins would lower it. Moments this small change their size as they turn, which the model leaves out, so the temperatures may be wrong by a factor of two or more.", "The response is on a k-mesh of 1,134 points, with a smearing of 0.1 eV.", "A metal's distant couplings converge slowly. In our test on 142 metals of up to 16 atoms, by the force theorem, a k-mesh 1.5 times as fine, with the couplings faded out by 36 Å, changed the mean-field temperature by a median 1%. It changed those stiffnesses and magnon speeds that we would give as values by a median 3%, and one in ten by over 14%, and it reversed the order's stability against small turns in 9 of the metals.", "The remaining notes are on the crystal's structure and ground state.", "Another structure of this formula, a measured one (COD 9015638) in space group P6/mmm, lies 104 meV per atom below the crystal.", "DFT often gives a metal weak moments that the real one lacks, so this one's may not be real.", "In its magnetic order, a distortion strains the crystal by up to 0.6%, which is averaged out in the structure that is given."]}, "run_times": {"this_property": ["r²SCAN single point (12 atoms, 168 k-points, spin-polarised, light settings): 5 s on 4 vCPUs (AMD EPYC).", "r²SCAN single point with exchange couplings (12 atoms, 1,134 k-points, spin-polarised): 28 min on 8 vCPUs (Intel Xeon).", "UppASD, classical Heisenberg Monte Carlo temperature scan with the model's ground state (4 spins and 5,060 couplings per cell, supercells of some thousands of spins): 13 min on 4 vCPUs (AMD EPYC).", "Together these used 4.6 vCPU-hours."]}}